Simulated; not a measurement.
{"formula": "K2AgSb", "space_group": "Cmcm", "property": "relaxed structure and formation energy", "method": {"name": "r²SCAN+rVV10", "program": "dft"}, "notes": ["A learned potential took the relaxation's first steps, and DFT finished it. No distortion of lower symmetry was looked for, except any that an order of spins or orbitals brings, so the crystal may be unstable against one.", "The values with spin–orbit coupling rest on a further run, with no atom moved. All the others leave it out.", "The hull is built from a list of measured and predicted phases of these elements, in the same method. Most of those were relaxed by a learned potential and then loosely by DFT, which in a few left the potential's cell as it was.", "In our tests the cohesive energies of 22 transition metals missed by 0.4 eV per atom on average, and a compound carries its elements' errors in proportion.", "The formation energy is relative to bcc K, fcc Ag and rhombohedral Sb.", "Our list of phases has no other structure of this formula, so none was compared.", "The gap in r²SCAN+rVV10 is typically 20 to 30% too narrow, by our tests."], "values": {"formation_energy_eV_per_atom": -0.481, "energy_above_hull_meV_per_atom": 0, "cohesive_energy_eV_per_atom": 2.43, "band_gap_eV": 1.4, "gap_is_direct": false, "least_direct_gap_eV": 1.61, "density_g_per_cm3": 3.83, "volume_Å3_per_atom": 33.32, "magnetic_order": "none", "formation_energy_with_spin_orbit_eV_per_atom": -0.481, "band_gap_with_spin_orbit_eV": 1.37, "least_direct_gap_with_spin_orbit_eV": 1.57, "dimensions_of_bonding": 3, "is_polar": false, "nearest_neighbours_Å": {"Ag–Sb": 2.7, "K–Sb": 3.55}, "neighbours": {"K": "4 Sb (1 at 3.55, 1 at 3.63 and 2 at 3.65 Å), 7 K (5 at 3.57 to 3.95 and 2 at 4.45 Å) and 4 Ag (2 at 3.75 and 2 at 3.94 Å)", "Ag": "2 Sb at 2.70 Å (180° apart), 2 Ag at 3.10 Å and 8 K (4 at 3.75 and 4 at 3.94 Å)", "Sb": "2 Ag at 2.70 Å (70° apart) and 8 K (2 at 3.55, 2 at 3.63 and 4 at 3.65 Å)"}, "lowest_mixture_of_other_formulas": [{"formula": "K5AgSb2", "space_group": "R-3m", "share_of_atoms": 0.5, "formation_energy_eV_per_atom": -0.515, "structure_is_by_analogy": true}, {"formula": "K3Ag3Sb2", "space_group": "R-3m", "share_of_atoms": 0.5, "formation_energy_eV_per_atom": -0.398, "structure_is_by_analogy": true}], "energy_above_that_mixture_meV_per_atom": -25}, "measured": ["Measured at an unlisted temperature, in space group C222_1: a = 8.290 Å, b = 10.440 Å and c = 6.280 Å (Zeitschrift für Naturforschung B 32, 745, 1977; COD 7209345). The relaxed volume is 1.9% smaller. The relaxed crystal is more symmetric than the measured one: its cell's shape differs by strains of up to 0.6%, and its atoms are displaced by up to 0.06 Å.", "Measured on K2AgSb (C2221): volume 33.97 Å³/atom (diffraction)."], "structure": {"cell": {"a": 10.384, "b": 8.28, "c": 6.201}, "sites": [["K", "8g", 0.1718, 0.3523, 0.25], ["Ag", "4a", 0, 0, 0], ["Sb", "4c", 0, 0.7338, 0.25]], "relaxed_in": "r²SCAN+rVV10", "before_relaxation": {"source": "a calculated one from the Open Quantum Materials Database", "space_group": "Cmcm", "cell": {"a": 10.522, "b": 8.351, "c": 6.311}, "sites": [["K", "8g", 0.1732, 0.3529, 0.25], ["Ag", "4a", 0, 0, 0], ["Sb", "4c", 0, 0.7338, 0.25]]}}, "notes_on_the_results": {"notes": ["The relaxed crystal is itself among the listed phases, one from the Materials Project, and the Materials Project or the COD lists a sample in its space group.", "No moments survive from a start with parallel spins.", "The band gap is indirect, from the zone-boundary point k = (1, 0, 0) to Γ. The least direct gap lies at Γ. Here k is in the reciprocal axes of the conventional cell."], "on_the_method": {"known_error": "On compounds with a large volume per atom in our tests, it missed measured formation enthalpies by 0.06 eV per atom and volumes by 1.7% on average. Its competing phases and elements may have used any of our builds. Put on one zero, their energies agreed within 0.13 meV per atom in nine of ten, but about one magnetic run in fifty ended in another state."}}, "run_times": {"relaxation_and_ground_state": ["The learned potential PET-MAD, first guess at the structure, which DFT may not use (8 atoms): 13 s on 4 vCPUs (AMD EPYC).", "r²SCAN+rVV10 single point, 3 runs (8 atoms): from 8 s (24 k-points) to 25 s (144 k-points) on 4 vCPUs (Intel Xeon), summing to 51 s.", "r²SCAN+rVV10 relaxation (8 atoms, 36 k-points, 5 steps): 26 s on 4 vCPUs (Intel Xeon).", "r²SCAN+rVV10 single point with band energies, 2 runs (8 atoms, 36 k-points): 12 s (bands at 67 k-points) and 22 s (bands at 32 k-points) on 4 vCPUs (Intel Xeon).", "r²SCAN+rVV10+SOC single point with band energies (8 atoms, 24 k-points, bands at 11 k-points): 9 s on 16 vCPUs (Intel Xeon).", "Together these used 11 vCPU-minutes."]}}